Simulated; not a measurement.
{"formula": "C14H16N6O4", "space_group": "P2_1", "property": "electric field gradients and quadrupole couplings", "method": {"name": "r²SCAN+rVV10", "program": "dft", "known_error": "In our tests on 74 crystals, 83 quadrupole couplings of various elements lay typically 10% from the measured ones, and within 25% four times in five, though small ones can be far off."}, "notes": ["The gradients are for atoms at rest. Vzz is the tensor's principal value of largest size. A coupling is the size of eQVzz/h, for the isotope's tabulated quadrupole moment Q (Stone, IAEA, INDC(NDS)-0833, 2021). A site's number counts its element's sites in the structure's order.", "Our tests had no ²H, and no ¹⁴N in a molecule. Where water or a CH₃, NH₃ or NH₄ group turns, a measured coupling is an average, and can be far smaller.", "The remaining notes are on the crystal's structure and ground state.", "In a crystal of molecules, the gap in r²SCAN+rVV10 was typically 35 to 45% narrower than by G₀W₀ in our tests."], "caution": "Some of these results are doubtful; see the notes after them.", "structure": {"cell": {"a": 4.85, "b": 15.763, "c": 9.988, "beta": 101.41}, "sites": [["C", "2a", 0.0057, 0, 0.2903], ["C", "2a", 0.0882, 0.0339, 0.5684], ["C", "2a", 0.1233, 0.5755, 0.5219], ["C", "2a", 0.1645, 0.559, 0.6614], ["C", "2a", 0.2169, 0.9582, 0.3807], ["C", "2a", 0.2594, 0.9754, 0.5198], ["C", "2a", 0.2992, 0.1009, 0.0307], ["C", "2a", 0.3244, 0.8126, 0.9236], ["C", "2a", 0.3247, 0.3048, 0.8539], ["C", "2a", 0.3847, 0.6076, 0.7576], ["C", "2a", 0.4254, 0.1818, 0.9879], ["C", "2a", 0.4382, 0.239, 0.6599], ["C", "2a", 0.4609, 0.7329, 0.8839], ["C", "2a", 0.4643, 0.3626, 0.9715], ["H", "2a", 0.027, 0.4868, 0.8182], ["H", "2a", 0.1179, 0.0466, 0.677], ["H", "2a", 0.1177, 0.1156, 0.0773], ["H", "2a", 0.1469, 0.7953, 0.9709], ["H", "2a", 0.1408, 0.3359, 0.7918], ["H", "2a", 0.2332, 0.0581, 0.9444], ["H", "2a", 0.2596, 0.6202, 0.4839], ["H", "2a", 0.2274, 0.2582, 0.608], ["H", "2a", 0.3497, 0.9127, 0.342], ["H", "2a", 0.4251, 0.9433, 0.59], ["H", "2a", 0.4371, 0.1717, 0.686], ["H", "2a", 0.3649, 0.2488, 0.1673], ["H", "2a", 0.4008, 0.6663, 0.0634], ["H", "2a", 0.415, 0.7502, 0.4078], ["H", "2a", 0.4291, 0.914, 0.0714], ["H", "2a", 0.4381, 0.1257, 0.2908], ["O", "2a", 0.2146, 0.2294, 0.9002], ["O", "2a", 0.2577, 0.6836, 0.7947], ["O", "2a", 0.4673, 0.7894, 0.2214], ["O", "2a", 0.4879, 0.5578, 0.8742], ["N", "2a", 0.0198, 0.8469, 0.7239], ["N", "2a", 0.1725, 0.335, 0.3591], ["N", "2a", 0.2288, 0.8694, 0.8061], ["N", "2a", 0.2353, 0.3976, 0.0324], ["N", "2a", 0.2859, 0.4613, 0.1032], ["N", "2a", 0.2972, 0.5198, 0.1703]], "relaxed_in": "r²SCAN+rVV10", "starting_structure": "a measured one from the Crystallography Open Database"}, "values": {"sites": {"C1": {"Vzz_1e21_V_per_m2": 2.93, "asymmetry": 0.12}, "C2": {"Vzz_1e21_V_per_m2": 2.95, "asymmetry": 0.16}, "C3": {"Vzz_1e21_V_per_m2": 2.87, "asymmetry": 0.2}, "C4": {"Vzz_1e21_V_per_m2": 2.27, "asymmetry": 0.65}, "C5": {"Vzz_1e21_V_per_m2": 3.12, "asymmetry": 0.07}, "C6": {"Vzz_1e21_V_per_m2": 3.25, "asymmetry": 0.03}, "C7": {"Vzz_1e21_V_per_m2": 3.9, "asymmetry": 0.25}, "C8": {"Vzz_1e21_V_per_m2": 3.43, "asymmetry": 0.31}, "C9": {"Vzz_1e21_V_per_m2": -3.4, "asymmetry": 0.85}, "C10": {"Vzz_1e21_V_per_m2": -3.78, "asymmetry": 0.8}, "C11": {"Vzz_1e21_V_per_m2": 3.66, "asymmetry": 0.12}, "C12": {"Vzz_1e21_V_per_m2": 4.31, "asymmetry": 0.03}, "C13": {"Vzz_1e21_V_per_m2": 3.48, "asymmetry": 0.06}, "C14": {"Vzz_1e21_V_per_m2": 3.46, "asymmetry": 0.32}, "H1": {"Vzz_1e21_V_per_m2": 2.88, "asymmetry": 0.05, "isotope": "2H", "quadrupole_coupling_size_MHz": 0.199, "highest_NQR_line_MHz": 0.152}, "H2": {"Vzz_1e21_V_per_m2": 2.9, "asymmetry": 0.05, "isotope": "2H", "quadrupole_coupling_size_MHz": 0.201, "highest_NQR_line_MHz": 0.153}, "H3": {"Vzz_1e21_V_per_m2": 2.53, "asymmetry": 0.05, "isotope": "2H", "quadrupole_coupling_size_MHz": 0.175, "highest_NQR_line_MHz": 0.133}, "H4": {"Vzz_1e21_V_per_m2": 2.53, "asymmetry": 0.05, "isotope": "2H", "quadrupole_coupling_size_MHz": 0.175, "highest_NQR_line_MHz": 0.133}, "H5": {"Vzz_1e21_V_per_m2": 2.54, "asymmetry": 0.02, "isotope": "2H", "quadrupole_coupling_size_MHz": 0.175, "highest_NQR_line_MHz": 0.132}, "H6": {"Vzz_1e21_V_per_m2": 2.72, "asymmetry": 0.06, "isotope": "2H", "quadrupole_coupling_size_MHz": 0.188, "highest_NQR_line_MHz": 0.144}, "H7": {"Vzz_1e21_V_per_m2": 2.9, "asymmetry": 0.07, "isotope": "2H", "quadrupole_coupling_size_MHz": 0.2, "highest_NQR_line_MHz": 0.154}, "H8": {"Vzz_1e21_V_per_m2": 2.69, "asymmetry": 0.1, "isotope": "2H", "quadrupole_coupling_size_MHz": 0.186, "highest_NQR_line_MHz": 0.144}, "H9": {"Vzz_1e21_V_per_m2": 2.82, "asymmetry": 0.06, "isotope": "2H", "quadrupole_coupling_size_MHz": 0.195, "highest_NQR_line_MHz": 0.149}, "H10": {"Vzz_1e21_V_per_m2": 2.86, "asymmetry": 0.05, "isotope": "2H", "quadrupole_coupling_size_MHz": 0.198, "highest_NQR_line_MHz": 0.151}, "H11": {"Vzz_1e21_V_per_m2": 2.71, "asymmetry": 0.09, "isotope": "2H", "quadrupole_coupling_size_MHz": 0.187, "highest_NQR_line_MHz": 0.144}, "H12": {"Vzz_1e21_V_per_m2": 2.54, "asymmetry": 0.05, "isotope": "2H", "quadrupole_coupling_size_MHz": 0.176, "highest_NQR_line_MHz": 0.134}, "H13": {"Vzz_1e21_V_per_m2": 2.55, "asymmetry": 0.05, "isotope": "2H", "quadrupole_coupling_size_MHz": 0.176, "highest_NQR_line_MHz": 0.134}, "H14": {"Vzz_1e21_V_per_m2": 2.78, "asymmetry": 0.09, "isotope": "2H", "quadrupole_coupling_size_MHz": 0.192, "highest_NQR_line_MHz": 0.148}, "H15": {"Vzz_1e21_V_per_m2": 2.59, "asymmetry": 0.04, "isotope": "2H", "quadrupole_coupling_size_MHz": 0.179, "highest_NQR_line_MHz": 0.136}, "H16": {"Vzz_1e21_V_per_m2": 2.44, "asymmetry": 0.01, "isotope": "2H", "quadrupole_coupling_size_MHz": 0.169, "highest_NQR_line_MHz": 0.127}, "O1": {"Vzz_1e21_V_per_m2": 17.4, "asymmetry": 0.99, "isotope": "17O", "quadrupole_coupling_size_MHz": 10.7, "highest_NQR_line_MHz": 2.85}, "O2": {"Vzz_1e21_V_per_m2": -18.0, "asymmetry": 0.9, "isotope": "17O", "quadrupole_coupling_size_MHz": 11.1, "highest_NQR_line_MHz": 2.99}, "O3": {"Vzz_1e21_V_per_m2": 17.9, "asymmetry": 0.96, "isotope": "17O", "quadrupole_coupling_size_MHz": 11.1, "highest_NQR_line_MHz": 2.95}, "O4": {"Vzz_1e21_V_per_m2": -17.9, "asymmetry": 0.96, "isotope": "17O", "quadrupole_coupling_size_MHz": 11.1, "highest_NQR_line_MHz": 2.95}, "N1": {"Vzz_1e21_V_per_m2": -1.34, "asymmetry": 0.99, "isotope": "14N", "quadrupole_coupling_size_MHz": 0.663, "highest_NQR_line_MHz": 0.661}, "N2": {"Vzz_1e21_V_per_m2": 4.75, "asymmetry": 0.41, "Vzz_axis": "at 86° to its shortest bond (to N)", "isotope": "14N", "quadrupole_coupling_size_MHz": 2.35, "highest_NQR_line_MHz": 2.0}, "N3": {"Vzz_1e21_V_per_m2": 9.91, "asymmetry": 0.49, "Vzz_axis": "at 16° to its shortest bond (to N)", "isotope": "14N", "quadrupole_coupling_size_MHz": 4.9, "highest_NQR_line_MHz": 4.27}, "N4": {"Vzz_1e21_V_per_m2": 9.97, "asymmetry": 0.47, "Vzz_axis": "at 16° to its shortest bond (to N)", "isotope": "14N", "quadrupole_coupling_size_MHz": 4.93, "highest_NQR_line_MHz": 4.27}, "N5": {"Vzz_1e21_V_per_m2": 1.48, "asymmetry": 0.87, "Vzz_axis": "at 60° to its shortest bond (to N)", "isotope": "14N", "quadrupole_coupling_size_MHz": 0.73, "highest_NQR_line_MHz": 0.707}, "N6": {"Vzz_1e21_V_per_m2": 4.67, "asymmetry": 0.46, "Vzz_axis": "at 86° to its shortest bond (to N)", "isotope": "14N", "quadrupole_coupling_size_MHz": 2.31, "highest_NQR_line_MHz": 2.0}}}, "ground_state": {"method": "r²SCAN+rVV10", "program": "dft", "energy_above_hull_meV_per_atom": 363, "magnetic_order": "none"}, "notes_on_the_results": {"notes": ["By Löwdin's projections, N2's p orbital along the axis of Vzz holds 1.03 electrons, and the two across it 1.25 each on average; N3's p orbital along the axis of Vzz holds 1.00 electrons, and the two across it 1.44 each on average; N4's p orbital along the axis of Vzz holds 1.00 electrons, and the two across it 1.43 each on average. These counts move charge from anions to cations, so they compare only between sites with like neighbours, and to about 0.03 electron. In our tests such counts followed large changes of a gradient, but not always those of about 10%.", "Where the asymmetry is near 1, Vzz's sign and axis say little."]}, "run_times": {"this_property": ["r²SCAN+rVV10 single point with electric field gradients (80 atoms, 56 k-points): 81 s on 16 vCPUs (Intel Xeon).", "r²SCAN+rVV10 single point (80 atoms, 56 k-points): 4.0 min on 16 vCPUs (Intel Xeon).", "Together these used 85 vCPU-minutes."]}}